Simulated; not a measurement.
{"formula": "V3CoRu2", "space_group": "Cmmm", "property": "altermagnetism and spin splitting", "method": {"name": "r²SCAN", "program": "dft", "known_error": "Its classing of a given order agreed with a second analysis for all 137 antiferromagnets in our tests, so it is as sure as the calculated order and structure."}, "notes": ["These values belong to the calculated collinear order, which may well not be the real one, and another order would have others.", "The remaining notes are on the crystal's structure and ground state.", "r²SCAN puts the magnetic metals Cr, Fe and Co too low in energy beside many of their compounds, so one that has been made can seem unstable, most of all where that element is among its competing phases.", "r²SCAN can give a metal moments that are too large, or that the real one lacks, and can choose the wrong order."], "structure": {"cell": {"a": 4.193, "b": 12.597, "c": 5.903}, "sites": [["V", "4k", 0, 0, 0.2477], ["V", "8n", 0, 0.3298, 0.2398], ["Co", "4i", 0, 0.1638, 0], ["Ru", "2b", 0.5, 0, 0], ["Ru", "2c", 0.5, 0, 0.5], ["Ru", "4j", 0, 0.166, 0.5]], "relaxed_in": "r²SCAN", "starting_structure": "a calculated one from the Alexandria database"}, "values": {"is_altermagnet": false, "largest_spin_moment_within_a_sphere_μB": 1.67}, "ground_state": {"method": "r²SCAN", "program": "dft", "energy_above_hull_meV_per_atom": 30, "magnetic_order": "antiferromagnetic"}, "notes_on_the_results": {"notes": ["In the calculated order, spins are parallel out to 2.92 Å, and opposed in all of the V1–V1 pairs at 2.98 Å and in none of the V1–V2 pairs at 3.00 Å. An element's sites are numbered as they come in the structure. The real crystal's pattern can be another.", "It isn't an altermagnet, since a translation takes one spin's atoms to the other's, which makes the two spins' bands the same at every k-point. None of the orders that were searched is one."]}}